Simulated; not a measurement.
{"formula": "LaMnF7", "space_group": "P2_1/c", "property": "band gap and magnetic moments under pressure", "method": {"name": "r²SCAN+U (U = 1.7 eV on Mn), from cells of slightly less and more volume with the shape and atoms relaxed, at 0 K", "program": "dft", "known_error": "In our tests of r²SCAN on nine mostly stiff crystals without moments, the gap's dE/d ln V was on average 1.0 eV from the measured one and its dE/dP 7 meV per GPa, though a soft crystal's error per GPa can be many times that, and those tests say nothing of a magnet's slopes."}, "notes": ["The remaining notes are on the crystal's structure and ground state.", "In our tests on five chlorides and bromides, the gap in r²SCAN with a U was up to 1.5 eV too narrow. We have tested no fluoride, whose gap may be several eV too narrow.", "r²SCAN+U can choose the wrong magnetic order, or give one to a crystal that really has none."], "caution": "Some of these results are doubtful; see the notes after them.", "structure": {"cell": {"a": 9.113, "b": 5.428, "c": 12.212, "beta": 118.92}, "sites": [["La", "4e", 0.1904, 0.238, 0.2619], ["Mn", "4e", 0.2768, 0.7436, 0.042], ["F", "4e", 0.0407, 0.6297, 0.7237], ["F", "4e", 0.0506, 0.7372, 0.954], ["F", "4e", 0.2673, 0.5616, 0.163], ["F", "4e", 0.2713, 0.0198, 0.1225], ["F", "4e", 0.2888, 0.5728, 0.4234], ["F", "4e", 0.2848, 0.0358, 0.4638], ["F", "4e", 0.4969, 0.2387, 0.3675]], "relaxed_in": "r²SCAN+U (U = 1.7 eV on Mn)", "starting_structure": "a guess, made by putting other elements into another crystal's structure, and relaxing or resizing it with learned potentials"}, "values": {"gap_slope_with_pressure_meV_per_GPa": null, "gap_slope_with_log_volume_eV": null, "least_direct_gap_slope_with_log_volume_eV": null, "log_moment_slope_with_log_volume": 0.06, "hydrostatic_bulk_modulus_GPa": 38.1}, "ground_state": {"method": "r²SCAN+U", "program": "dft", "energy_above_hull_meV_per_atom": 0, "band_gap_eV": 3.82, "magnetic_order": "antiferromagnetic", "kind_of_order_is_decided_in_this_method": false}, "notes_on_the_results": {"notes": ["With 2% less and more volume (steps of 0.02 in ln V), and the shape and atoms relaxed, in the same magnetic order, the pressure changes by +0.76 and −0.76 GPa, which is a bulk modulus of 38.1 GPa. Each 1% of volume changes a by 0.07%, b by 0.84% and c by −0.01%, and the angles too.", "The r²SCAN+U gap changes by +34 meV when squeezed and by −45 meV when stretched. Those make no single slope. The squeezed side alone gives a dE/d ln V of −1.68 eV and the stretched side −2.24, and neither counts as a result.", "The least direct gap changes by +34 meV when squeezed and by −43 meV when stretched. Those make no single slope. The squeezed side alone gives a dE/d ln V of −1.68 eV and the stretched side −2.15, and neither counts as a result.", "The integral of the spin density's size, which is 0.36 μB per atom, changes by −0.11% when squeezed and by +0.11% when stretched, so d ln m/d ln V is 0.06.", "The remaining notes are on the crystal's structure and ground state.", "The magnetic order is undecided, since the lowest states are too close to rank with confidence.", "The gap depends on the order: in r²SCAN+U and on the same k-points, another state, with a net moment of 1.5 μB per formula unit, has a gap that is 0.09 eV narrower."]}, "run_times": {"this_property": ["r²SCAN+U relaxation in a fixed cell, 9 runs (36 atoms, 72 k-points, spin-polarised): from 80 s (2 steps) to 3.2 min (5 steps) on 16 vCPUs, summing to 19 min.", "r²SCAN+U single point with band energies, 3 runs (36 atoms, 72 k-points, bands at 35 k-points, spin-polarised): 63 to 72 s each on 16 vCPUs (AMD EPYC), summing to 3.4 min.", "Together these used 6.0 vCPU-hours."]}}